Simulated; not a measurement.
{"formula": "Ba1.75Sr0.25SiO4", "space_group": "Pnma", "property": "random alloy", "of": {"alloy": "(Ba1-xSrx)2SiO4", "x": 0.125}, "method": {"name": "r²SCAN on a special quasirandom cell of 112 atoms, at 0 K and without the entropy of mixing; the gap is HSE06's without spin–orbit coupling, self-consistent on one k-point, plus what a dense mesh adds in the end members, and with degenerate band edges averaged", "program": "The DFT code, and icet 4.0 for the arrangement"}, "notes": ["A point with no name holds a band edge of an end member, and in the alloy may lie on a valley's slope.", "In our tests two codes' mixing energies differed by up to 1.3 meV per atom, which here would be 0.04 eV in the interaction parameter.", "The cell holds only 4 Sr atoms, so it is a rough stand-in for a random alloy, above all for the bowing.", "Sr is spread evenly over 2 kinds of site, though real atoms may prefer one.", "The formation energy is relative to bcc Ba, fcc Sr (ferromagnetic in r²SCAN, unlike the real metal; the moments lower that metal by about 8 meV per Sr atom), diamond Si and O₂ molecules.", "Coordinates of k are in the reciprocal axes of the conventional cell."], "caution": "Some of these results are doubtful; see the notes after them.", "structure": {"cell": {"a": 7.468, "b": 5.779, "c": 10.235}, "sites": [[{"Ba": 0.875, "Sr": 0.125}, "4c", 0.0071, 0.25, 0.195], [{"Ba": 0.875, "Sr": 0.125}, "4c", 0.3392, 0.25, 0.9182], ["Si", "4c", 0.2734, 0.25, 0.5796], ["O", "4c", 0.1929, 0.25, 0.4296], ["O", "4c", 0.4911, 0.25, 0.5823], ["O", "8d", 0.1948, 0.0181, 0.6505]], "relaxed_in": "r²SCAN", "starting_structure": "one between the relaxed Ba2SiO4 and Sr2SiO4, both begun in the structure of Ba2SiO4, which is a calculated one from the Materials Project"}, "values": {"band_gap_eV": 6.41, "band_gap_with_spin_orbit_eV": 6.41, "gap_type": null, "valence_top_at": "Γ", "conduction_bottom_at": "Γ", "gaps_to_the_conduction_edge_at_other_points_eV": {"near k = (0, 0.22, 0.18)": 6.8}, "bowing_at_this_x_eV": -0.13, "end_members_gaps_in_this_structure_eV": {"Ba2SiO4": 6.42, "Sr2SiO4": 6.24}, "mixing_energy_meV_per_atom": 5.0, "interaction_parameter_eV_per_shared_site": 0.159, "formation_energy_eV_per_atom": -3.262, "density_g_per_cm3": 5.33, "volume_Å3_per_atom": 15.78, "volume_above_vegards_law_percent": 0.4}, "ground_state": {"method": "r²SCAN", "program": "dft", "energy_above_hull_meV_per_atom": 9}, "notes_on_the_results": {"notes": ["The direct and indirect gaps are too close to tell which is the smaller.", "By a learned potential, Sr2SiO4 would distort in this structure and gain 7 meV per atom. Its energy and volume leave that out, while the alloy's cell was free to distort, so the mixing energy may be too low, and the departure from Vegard's law may be the distortion's.", "Among measured and predicted phases the hull is of Ba2SiO4 (Pnma) and BaSrSiO4 (P2_12_12_1), and lies 4 meV per atom below the end members in this structure, from which the mixing energy is taken.", "The structure is the supercell's average, in Ba2SiO4's symmetry, and the atoms lie up to 0.28 Å from its sites. A learned potential took the relaxation's first steps, and DFT finished it."], "on_the_method": {"known_error": "In our tests on 19 crystals other than halides to which it gave over 6 eV, HSE06 missed the measured gap, mostly an edge of absorption, by 0.65 eV on average, and was usually too narrow."}}, "run_times": {"this_property": ["r²SCAN single point (28 atoms, 24 k-points, spin-polarised): 20 s on 4 vCPUs (AMD EPYC).", "r²SCAN single point (28 atoms, 90 k-points): 7 s on 16 vCPUs (AMD EPYC).", "r²SCAN relaxation (28 atoms, 24 k-points, 5 steps): 9 s on 16 vCPUs (Intel Xeon).", "r²SCAN single point with band energies, 2 runs (28 atoms, 24 k-points): 6 s (bands at 14 k-points) and 9 s (bands at 57 k-points) on 16 vCPUs (AMD EPYC).", "The learned potential PET-MAD, first guess at the structure, which DFT may not use (28 atoms): 15 s on 4 vCPUs (AMD EPYC).", "r²SCAN single point, 4 runs (28 atoms): from 13 s (24 k-points, spin-polarised) to 26 s (32 k-points) on 4 vCPUs (AMD EPYC), summing to 76 s.", "r²SCAN single point (28 atoms, 96 k-points): 11 s on 16 vCPUs (AMD EPYC).", "r²SCAN relaxation, 3 runs: from 8 s (28 atoms, 24 k-points, 4 steps) to 70 s (112 atoms, 2×2×2 k-mesh, 5 steps) on 16 vCPUs (AMD EPYC), summing to 89 s.", "r²SCAN single point with band energies, 2 runs: 12 s (28 atoms, 24 k-points, bands at 54 k-points) and 24 s (112 atoms, 1 k-point, bands at 4 k-points) on 16 vCPUs (AMD EPYC).", "r²SCAN single point with band energies, 3 runs (28 atoms): from 8 s (24 k-points, bands at 4 k-points) to 13 s (4 k-points, bands at 3 k-points) on 4 vCPUs (AMD EPYC), summing to 32 s.", "The learned potential PET-MAD, relaxations of the shaken end members, with the choice of their supercell (112 atoms): 3.0 min on 4 vCPUs (AMD EPYC).", "HSE06 single point with band energies, 4 runs (28 atoms, bands at 3 k-points): from 20 s (18 k-points) to 33 s (4 k-points) on 16 vCPUs (AMD EPYC), summing to 1.7 min.", "icet and the learned potential PET-MAD, search for a special quasirandom structure, and its relaxation to start DFT from (112 atoms): 1.8 min on 4 vCPUs (AMD EPYC).", "r²SCAN+SOC single point with band energies, 2 runs (28 atoms, 4 k-points, bands at 3 k-points): 12 to 13 s each on 16 vCPUs (AMD EPYC).", "HSE06 single point with unfolded bands (112 atoms, 1 k-point, bands at 3 k-points): 23 min on 16 vCPUs (AMD EPYC).", "Together these used 8.0 vCPU-hours.", "Its runs, timed or not, include those on its pure end members."]}}